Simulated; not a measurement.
{"formula": "Ca2Zn6Al", "space_group": "P-3m1", "property": "relaxed structure and formation energy", "method": {"name": "r²SCAN", "program": "dft", "known_error": "On alloys and other crystals with few anions or none in our tests, it missed measured formation enthalpies by 0.05 eV per atom and volumes by 1.5% on average. Its competing phases and elements may have used any of our builds. Put on one zero, their energies agreed within 0.13 meV per atom in nine of ten, but about one magnetic run in fifty ended in another state."}, "notes": ["A learned potential took the relaxation's first steps, and DFT finished it. No distortion of lower symmetry was looked for, except any that an order of spins or orbitals brings, so the crystal may be unstable against one.", "The hull is built from a list of measured and predicted phases of these elements, in the same method. Most of those were relaxed by a learned potential and then loosely by DFT, which in a few left the potential's cell as it was.", "The states at the Fermi level are averaged over about 0.1 eV.", "The formation energy is relative to fcc Ca, hcp Zn and fcc Al.", "Our list of phases has no other structure of this formula, so none was compared."], "values": {"formation_energy_eV_per_atom": -0.255, "energy_above_hull_meV_per_atom": 44, "cohesive_energy_eV_per_atom": 2.1, "band_gap_eV": 0.0, "states_at_fermi_level_per_eV_per_atom": 0.37, "unenhanced_sommerfeld_coefficient_mJ_per_K2_per_mol_of_atoms": 0.86, "density_g_per_cm3": 4.99, "volume_Å3_per_atom": 18.47, "magnetic_order": "none", "dimensions_of_bonding": 3, "is_polar": false, "nearest_neighbours_Å": {"Zn–Zn": 2.56, "Zn–Al": 2.69, "Ca–Zn": 3.08}, "neighbours": {"Ca": "12 Zn (6 at 3.08, 3 at 3.28 and 3 at 3.46 Å), 3 Al at 3.37 Å and 3 Ca at 3.67 Å", "Zn": "6 Zn (2 at 2.56, 2 at 2.65 and 2 at 3.00 Å), 1 Al at 2.69 Å and 4 Ca (2 at 3.08, 1 at 3.28 and 1 at 3.46 Å)", "Al": "6 Zn at 2.69 Å and 6 Ca at 3.37 Å [icosahedron]"}, "lowest_mixture_of_other_formulas": [{"formula": "CaZn5", "space_group": "P6/mmm", "share_of_atoms": 0.444, "formation_energy_eV_per_atom": -0.263, "structure_is_from": "the Materials Project"}, {"formula": "CaZn2", "space_group": "Imma", "share_of_atoms": 0.278, "formation_energy_eV_per_atom": -0.318, "structure_is_from": "the Materials Project"}, {"formula": "CaZn2Al2", "space_group": "I4/mmm", "share_of_atoms": 0.278, "formation_energy_eV_per_atom": -0.338, "structure_is_from": "the Materials Project"}], "energy_above_that_mixture_meV_per_atom": 44}, "structure": {"cell": {"a": 5.653, "c": 6.005}, "sites": [["Ca", "2d", "1/3", "2/3", 0.1406], ["Zn", "6i", 0.1769, 0.8231, 0.6569], ["Al", "1a", 0, 0, 0]], "relaxed_in": "r²SCAN", "before_relaxation": {"source": "a calculated one from the Alexandria database", "space_group": "P-3m1", "cell": {"a": 5.751, "c": 6.015}, "sites": [["Ca", "2d", "1/3", "2/3", 0.1417], ["Zn", "6i", 0.1764, 0.8236, 0.659], ["Al", "1a", 0, 0, 0]]}}, "notes_on_the_results": {"notes": ["The relaxed crystal is itself among the listed phases, one from Alexandria.", "No lower state came from starting with parallel spins."]}, "run_times": {"relaxation_and_ground_state": ["The learned potential PET-MAD, first guess at the structure, which DFT may not use (9 atoms): 14 s on 4 vCPUs (AMD EPYC).", "r²SCAN single point, 5 runs (9 atoms): from 7 s (180 k-points, light settings) to 15 s (675 k-points) on 4 vCPUs (AMD EPYC), summing to 50 s.", "r²SCAN relaxation, 2 runs (9 atoms): 4 s (336 k-points, 4 steps) and 13 s (675 k-points, 5 steps) on 16 vCPUs (AMD EPYC).", "r²SCAN single point with band energies (9 atoms, 336 k-points, bands at 189 k-points): 16 s on 16 vCPUs (AMD EPYC).", "Together these used 13 vCPU-minutes."]}}